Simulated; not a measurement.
{"formula": "BaSnO3", "space_group": "Pm-3m", "property": "band gap", "method": {"name": "HSE06, without phonons or spin–orbit coupling, but for the values that name the coupling", "program": "dft", "known_error": "In our tests on 31 oxides and halides of Zn, Cd, Ga, In, Ge, Sn or Sb, HSE06's gap was nearly always narrower than the measured one, by 0.55 eV on average."}, "notes": ["The change that spin–orbit coupling makes to the gap is from HSE06 made self-consistent with it."], "structure": {"cell": {"a": 4.131}, "sites": [["Ba", "1a", 0, 0, 0], ["Sn", "1b", 0.5, 0.5, 0.5], ["O", "3c", 0, 0.5, 0.5]], "relaxed_in": "r²SCAN", "starting_structure": "a measured one from the Crystallography Open Database"}, "values": {"band_gap_eV": 2.51, "gap_type": "indirect", "valence_top_at": "R", "conduction_bottom_at": "Γ", "least_direct_gap_eV": 2.95, "least_direct_gap_at": "Γ", "band_gap_with_spin_orbit_eV": 2.51, "least_direct_gap_with_spin_orbit_eV": 2.9}, "measured": ["The measured band gap is 3.17 eV, an indirect gap, at 5 K, by optical absorption, on a single crystal, taken here to be of the form with space group Pm-3m (Galazka et al., Journal of Physics: Condensed Matter, 2017).", "The measured least direct gap is 3.57 eV, an onset not corrected for exciton binding, at 300 K, by electron energy-loss spectroscopy, on a single crystal (Aggoune et al., arXiv:2105.07817, 2021).", "A measured gap includes the effects of vibrations and of spin–orbit coupling, which usually narrow it, and an optical one is lower again by the exciton's binding. Where the gap is indirect, a value that isn't said to be direct or indirect may be the lowest direct gap.", "Measured: band gap 3.1 eV (perovskite).", "Measured: smallest direct gap 3.1 eV (cubic perovskite, single crystal, optical transmission).", "Measured: smallest direct gap 3.57 eV (cubic perovskite, single crystal, 300 K, STEM-EELS).", "Measured: smallest direct gap 3.5 eV (cubic perovskite, approximate)."], "ground_state": {"method": "r²SCAN", "program": "dft", "energy_above_hull_meV_per_atom": 0, "band_gap_eV": 1.56, "band_gap_with_spin_orbit_eV": 1.57, "magnetic_order": "none"}, "run_times": {"this_property": ["HSE06 single point, 2 runs (5 atoms): 3 s (54 k-points) and 4 s (128 k-points) on 16 vCPUs (Intel Xeon).", "HSE06+SOC single point (5 atoms, 54 k-points): 17 s on 16 vCPUs (Intel Xeon).", "Together these used 6.4 vCPU-minutes."]}}